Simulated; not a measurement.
{"formula": "KScHBP2O9", "space_group": "P-1", "property": "lattice thermal conductivity", "of": {"temperature_K": 600}, "method": {"name": "the phonons' Boltzmann equation with three-phonon, four-phonon and isotope scattering, and wave-like tunnelling between branches, on forces from r²SCAN", "program": "The DFT code, phono3py 4.13 and FourPhonon 1.3, with our own scripts for the force constants", "known_error": "In our tests near 300 K, some in PBEsol, crystals that were too anharmonic for this method or had imaginary modes came out at 0.3 to 4 times the measured value."}, "notes": ["An element's sites are numbered in the order in which the structure lists them.", "Wavevectors q are in the reciprocal axes of the conventional cell.", "The remaining notes are on the crystal's structure and ground state.", "The gap in r²SCAN is typically 20 to 30% too narrow, by our tests."], "caution": "Some of these results are doubtful; see the notes after them.", "values": {"conductivity_W_per_m_K": null}, "structure": {"cell": {"a": 5.277, "b": 8.327, "c": 8.33, "alpha": 88.69, "beta": 79.77, "gamma": 86.8}, "sites": [["K", "2i", 0.2208, 0.3205, 0.119], ["Sc", "2i", 0.2201, 0.8027, 0.1983], ["H", "2i", 0.0911, 0.8741, 0.5222], ["B", "2i", 0.3909, 0.7289, 0.5613], ["P", "2i", 0.2868, 0.9427, 0.8068], ["P", "2i", 0.3073, 0.426, 0.7015], ["O", "2i", 0.0384, 0.998, 0.7445], ["O", "2i", 0.0614, 0.3646, 0.8], ["O", "2i", 0.2202, 0.8043, 0.4568], ["O", "2i", 0.2212, 0.8264, 0.952], ["O", "2i", 0.2432, 0.6059, 0.6647], ["O", "2i", 0.3732, 0.3387, 0.5353], ["O", "2i", 0.437, 0.0812, 0.8475], ["O", "2i", 0.4691, 0.8467, 0.6679], ["O", "2i", 0.4677, 0.5921, 0.2063]], "relaxed_in": "r²SCAN", "starting_structure": "a measured one from the Crystallography Open Database"}, "ground_state": {"method": "r²SCAN", "program": "dft", "energy_above_hull_meV_per_atom": 0, "magnetic_order": "none"}, "notes_on_the_results": {"notes": ["The conductivity isn't settled, since the calculation gives its phonons a mean width of 41.7% of their frequencies, counting none as over 100%, which is too wide for the method, whose limit is 8%. That width may be the method's error, since the crystal has stiff bonds, with phonons up to 3695 cm⁻¹, and where such bonds swing, as in a molecular ion, this method can overstate four-phonon scattering. Without four-phonon scattering, whose calculated rates are unsure once they are so high, the mean width would be 4.0%. The fitted force constants give no imaginary phonon.", "The solution itself came to 1.22 W/(m K), as a mean over directions. That and the figures below may be far off, and count as no values. In our tests, crystals that were too anharmonic mostly came out at 0.4 to 0.9 times their measured conductivities, but CuI at 4 times. The force constants were fitted to the forces in 142 randomly displaced supercells, with Born charges found by perturbation theory with r²SCAN.", "By direction, the solution came to 1.22 W/(m K) along a, 1.24 along b and 1.15 along c, and its principal values are 1.09, 1.11 and 1.46. The lowest lies 37° from a.", "The heat capacity is 2.86 MJ/(m³ K). In displacements as large as classical thermal motion's, the cubic forces are 20% of the harmonic ones. The strongest bonds set that figure, which says little of a loosely held atom. Over all the modes, most of which carry little heat, the phonons' widths are on average 41.7% of their frequencies, and would be 4.0% without four-phonon scattering. Four-phonon collisions make 62% of the scattering of those that carry the heat.", "Half of the heat is carried by phonons below 72 cm⁻¹, and nine tenths below 567, in a spectrum that reaches 3695 and whose widest gap runs from 1285 to 3689. Half is carried by free paths of over 1.3 nm, in modes that hold 0.57% of the heat capacity. Half is carried by phonons that are faster than 3.1 km/s, and half by those that live longer than 0.47 ps. These medians follow whichever modes still carry the heat, so more scattering can raise them.", "By frequency, in steps of 200 cm⁻¹ from zero, the shares of the heat are 77, 11, 3, 1, 1 and 7%, with 1% above 1200. By branch, counted from the lowest at each wavevector, the first 6 carry 11, 34, 12, 1, 0 and 0%, and the other 84 together 41%.", "These are the 8 modes with the largest shares of the heat on this mesh of 175 wavevectors, each with its number of equivalent wavevectors, its frequency, speed and lifetime, and their joint share: branch 2 at q = (0, 0, 1/5), ×2, 30 cm⁻¹, 3.6 km/s, 4.2 ps, 5.4%; branch 2 at q = (0, 1/5, 0), ×2, 34 cm⁻¹, 4.0 km/s, 3.4 ps, 5.3%; branch 3 at q = (1/7, 0, 0), ×2, 57 cm⁻¹, 5.5 km/s, 1.3 ps, 4.3%; branch 2 at q = (1/7, 0, 0), ×2, 38 cm⁻¹, 4.2 km/s, 1.9 ps, 3.6%; branch 2 at q = (1/7, 0, −1/5), ×2, 53 cm⁻¹, 3.9 km/s, 2.7 ps, 3.3%; branch 2 at q = (1/7, 1/5, 0), ×2, 40 cm⁻¹, 3.1 km/s, 3.2 ps, 2.9%; branch 1 at q = (1/7, −1/5, 0), ×2, 44 cm⁻¹, 3.4 km/s, 2.4 ps, 2.4%; branch 1 at q = (1/7, 0, 0), ×2, 32 cm⁻¹, 3.5 km/s, 1.7 ps, 2.3%. The modes nearest Γ also stand for the longer waves that the mesh misses, so their shares, and those of the lowest frequencies, depend on the mesh. The four-phonon rates are sampled at random, so the lifetime and share of a mode that is scattered mostly that way can be far off.", "It would be 78% higher without four-phonon scattering, the same with one isotope of each element, and the same by relaxation times. Tunnelling between modes gives 81% of it, or 0.98 W/(m K), which is left out of the shares of the heat above. Our own correction for the longest sound waves, which phono3py's mesh samples poorly, gives 3% of the conductivity. In grains of 100 nm, whose walls scatter every phonon, it is 1.21 W/(m K), or 99% as much. That includes 0.98 W/(m K) of tunnelling, which was calculated again with the walls' scattering added to the modes' widths. Of the heat in those grains, tunnelling aside, half is carried below 74 cm⁻¹ and nine tenths below 615, and the lowest three branches carry 55%. With tunnelling, the conductivity within such a grain is 1.21 W/(m K) along a, 1.23 along b and 1.14 along c. Tunnelling isn't calculated again for the mean values without four-phonon scattering and with one isotope of each element, but is held at 0.98 W/(m K).", "By the fitted force constants, the lowest optical mode at Γ is 73 cm⁻¹, with 58% of its kinetic energy on O (14% on O3 and 11% on O8), 14% on P, 13% on Sc and 12% on K; and the lowest mode of the waves that double the cell, at q = (0, 0, 1/2), is 56 cm⁻¹, moving the atoms mostly along b, with 53% of its kinetic energy on O, 22% on P (11% on P2 and 11% on P1) and 12% on Sc. A mode can be low because its atoms are heavy, so these shares needn't show which atom is held most loosely.", "At 600 K its phonons are strongly damped. Heat then also shifts their frequencies, which is left out, and can change the value by a third or more. The widths and the four-phonon share may be too high, and the conductivity too low, since the crystal has stiff bonds, with phonons up to 3695 cm⁻¹, and where such bonds swing, as in a molecular ion, this method can overstate four-phonon scattering. Hydrogen's zero-point motion is large, and its effect on the force constants is left out. In our test, r²SCAN gave LiH 1.5 times its measured conductivity, and NaH 3 times a pressed pellet's.", "A separate calculation of its harmonic spectrum, by frozen waves, found no imaginary mode at its own wavevectors."]}, "run_times": {"this_property": ["Drawing of randomly displaced supercells: 7 s on 4 vCPUs (AMD EPYC).", "r²SCAN single point, 146 runs: from 5 s (90 atoms, 4 k-points) to 45 s (150 atoms, 2×2×2 k-mesh) on 16 vCPUs, summing to 45 min.", "r²SCAN DFPT permittivity and Born charges with their ground state (30 atoms, 32 k-points, further k-points of its own for the field's response): 17 s on 16 vCPUs (AMD EPYC).", "phono3py and FourPhonon, phonon Boltzmann transport with three-phonon scattering and randomly sampled four-phonon processes, after a fit of force constants to given forces (30 atoms, 175 three-phonon q-points): 12 min on 32 vCPUs (AMD EPYC).", "Together these used 19 vCPU-hours."]}}